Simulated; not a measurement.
{"formula": "Sr3Rh7Sn2", "space_group": "R-3m", "property": "plasma frequency and Fermi velocity", "method": {"name": "r²SCAN", "program": "The DFT code and BoltzTraP2 26.3.1", "known_error": "In our tests on 28 metals, its plasma frequencies missed the measured ones by 13% in the median and were mostly too high, most of all in the magnets Fe and FeSn, at 1.7 and 2.6 times the measured."}, "notes": ["BoltzTraP2 interpolated the bands from 1794 irreducible k-points. The sums over the Fermi surface are at 300 K, without spin–orbit coupling. The plasma frequency is Drude's, unscreened. All electrons are taken to have one mean free path λ, which isn't calculated. Correlations that make electrons heavier are left out."], "values": {"plasma_frequency_eV": 2.42, "rms_fermi_velocity_1e5_m_per_s": 2.25, "resistivity_times_mean_free_path_1e-16_ohm_m2": 21.8, "lowest_plasma_frequency_eV": 2.42, "highest_plasma_frequency_eV": 2.44, "resistivity_times_mean_free_path_along_best_axis_1e-16_ohm_m2": 21.0, "resistivity_times_mean_free_path_along_worst_axis_1e-16_ohm_m2": 22.3}, "structure": {"cell": {"a": 5.703, "c": 25.022}, "sites": [["Sr", "3a", 0, 0, 0], ["Sr", "6c", 0, 0, 0.1394], ["Rh", "3b", 0, 0, 0.5], ["Rh", "18h", 0.1653, 0.8347, 0.4159], ["Sn", "6c", 0, 0, 0.3332]], "relaxed_in": "r²SCAN", "starting_structure": "a calculated one from the Alexandria database"}, "ground_state": {"method": "r²SCAN", "program": "dft", "energy_above_hull_meV_per_atom": 28, "magnetic_order": "none"}, "notes_on_the_results": {"notes": ["The plasma frequency is 2.42 eV in the ab plane and 2.44 along c, with a root mean square of 2.42. On their own k-mesh, these sums have 0.87 states per eV and atom at the Fermi level.", "The resistivity times λ is 22.3 × 10⁻¹⁶ Ω m² in the ab plane and 21.0 along c, with a harmonic mean of 21.8."]}, "run_times": {"this_property": ["r²SCAN single point with band energies (12 atoms, 196 k-points, bands at 40 k-points): 20 s on 4 vCPUs (AMD EPYC).", "r²SCAN single point with band energies, 7 runs (12 atoms, 196 k-points): from 14 s (bands at 133 k-points) to 40 s (bands at 897 k-points) on 16 vCPUs (AMD EPYC), summing to 3.2 min.", "BoltzTraP2, band interpolation and Boltzmann transport, 4 runs (12 atoms, 8 bands): from 3 s (40 irreducible k-points) to 21 s (1,794 irreducible k-points) on 4 vCPUs (AMD EPYC), summing to 34 s.", "Together these used 54 vCPU-minutes."]}}